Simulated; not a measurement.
{"formula": "NbSe2", "space_group": "P6_3/mmc", "property": "band gap", "method": {"name": "HSE06, without phonons or spin–orbit coupling", "program": "dft", "known_error": "In our tests HSE06 left no gap in two magnets that are measured to have one of about 1 eV or more."}, "notes": ["The calculation keeps the crystal's symmetry, so it could miss a gap that needs orbitals or charges to order, or atoms to pair.", "Spin–orbit coupling, which is left out, can open a gap in a partly filled 4d or 5d shell.", "An atomic sphere holds only a third to three quarters of a 4d or 5d ion's spin.", "The remaining notes are on the crystal's structure and ground state.", "r²SCAN+rVV10 can give a metal moments that are too large, or that the real one lacks, and can choose the wrong order."], "caution": "The crystal's structure or ground state is in some doubt; see the notes after the results.", "values": {"band_gap_eV": 0.0, "sizes_of_the_largest_moments_within_atomic_spheres_μB": {"Nb": 0.61}}, "measured": ["Measured: band gap 0 eV (a metal, no gap).", "Measured: band gap 0 eV (2H, a metal, no gap)."], "structure": {"cell": {"a": 3.475, "c": 12.811}, "sites": [["Nb", "2b", 0, 0, 0.25], ["Se", "4f", "1/3", "2/3", 0.12]], "relaxed_in": "r²SCAN+rVV10", "starting_structure": "a measured one from the Crystallography Open Database"}, "ground_state": {"method": "r²SCAN+rVV10", "program": "dft", "energy_above_hull_meV_per_atom": 0, "band_gap_eV": 0.0, "magnetic_order": "ferromagnetic", "kind_of_order_is_decided_in_this_method": false}, "notes_on_the_results": {"notes": ["It isn't counted as a half-metal in HSE06: the minority spin has a gap of 0.49 eV, but the Fermi level lies at or beyond its upper edge.", "The remaining notes are on the crystal's structure and ground state.", "The magnetic order is undecided, since the lowest states are too close to rank with confidence.", "The gap depends on the order: in r²SCAN+rVV10 and on the same k-points, another state, with opposed spins and no net moment, has a gap of 0.22 eV."]}, "run_times": {"this_property": ["HSE06 single point with band energies, 2 runs (6 atoms, 192 k-points, bands at 2 k-points, spin-polarised): 70 to 85 s each on 16 vCPUs (AMD EPYC).", "PBEsol+U single point, 4 runs (6 atoms, 50 k-points, spin-polarised): 5 to 16 s each on 4 vCPUs (Intel Xeon), summing to 42 s.", "PBEsol+U search for the lowest filling of the orbitals (6 atoms, 50 k-points, spin-polarised, light settings): 17 s on 4 vCPUs (Intel Xeon).", "Together these used 45 vCPU-minutes."]}}